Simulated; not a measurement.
{"formula": "MgCoAs2O7", "space_group": "P2_1/c", "property": "electronic permittivity and Born charges", "method": {"name": "HSE06 perturbation theory, with the ions held, on the structure from r²SCAN+U (U = 2.3 eV on Co), in its magnetic order", "program": "dft", "known_error": "In our tests of HSE06 on 15 magnetic insulators, beside four in which it gave no value or didn't finish, the electronic permittivity was typically 6% from the measured one, and no crystal's mean error was much over 10%, except in two compounds of Eu, whose values were 20 and 51% too high."}, "notes": ["The indices and the reflectance, at normal incidence, hold well below the gap and above the vibrations, and the polarisability is by Clausius and Mossotti's relation. A single permittivity is a mean over directions, and the single index and the reflectance follow from the mean electronic permittivity. The principal indices are listed lowest first, and the birefringence is their spread.", "Tensors have x along a and y in the plane of a and b, and a Born tensor is that of the atom at its site's listed position, with a row for each direction of the field. An element's sites are numbered in the structure's order.", "The structure's stability wasn't tested in HSE06.", "The remaining notes are on the crystal's structure and ground state.", "In our tests on oxides, the gap in r²SCAN with a U missed measured ones by 0.5 eV on average, and was about as often too wide as too narrow.", "r²SCAN+U can choose the wrong magnetic order, or give one to a crystal that really has none."], "caution": "The crystal's structure or ground state is in some doubt; see the notes after the results.", "structure": {"cell": {"a": 7.208, "b": 8.527, "c": 9.572, "beta": 114.73}, "sites": [["Mg", "4e", 0.2319, 0.0691, 0.1132], ["Co", "4e", 0.3065, 0.0573, 0.6722], ["As", "4e", 0.0458, 0.736, 0.7319], ["As", "4e", 0.4774, 0.7289, 0.0365], ["O", "4e", 0.0169, 0.5921, 0.6059], ["O", "4e", 0.1471, 0.2446, 0.7139], ["O", "4e", 0.0992, 0.5925, 0.1776], ["O", "4e", 0.2426, 0.6663, 0.901], ["O", "4e", 0.3642, 0.2414, 0.551], ["O", "4e", 0.4501, 0.5998, 0.6118], ["O", "4e", 0.4763, 0.0796, 0.3394]], "relaxed_in": "r²SCAN+U (U = 2.3 eV on Co)", "starting_structure": "a calculated one from the Materials Project"}, "values": {"electronic_permittivity": 3.09, "refractive_index": 1.76, "principal_refractive_indices": [1.739, 1.759, 1.772], "birefringence": 0.033, "reflectance_below_the_gap": 0.075, "electronic_polarisability_Å3_per_formula_unit": 13.1, "electronic_permittivity_tensor": [[3.13, 0, -0.03], [0, 3.09, 0], [-0.03, 0, 3.03]], "born_charges_e": [{"site": "Mg", "mean": 2.34, "tensor": [[2.29, -0.02, 0.02], [0.01, 2.4, -0.03], [0, -0.11, 2.33]]}, {"site": "Co", "mean": 2.34, "tensor": [[2.55, 0.1, -0.24], [0.08, 2.53, 0.16], [-0.31, -0.04, 1.94]]}, {"site": "As1", "mean": 3.72, "tensor": [[3.91, -0.03, 0.35], [0.28, 3.47, -0.08], [0.35, -0.29, 3.79]]}, {"site": "As2", "mean": 3.75, "tensor": [[3.81, 0.48, 0.22], [-0.27, 3.46, 0.04], [0.32, 0.47, 3.98]]}, {"site": "O1", "mean": -1.69, "tensor": [[-1.45, 0.21, -0.06], [0.2, -1.82, -0.44], [0, -0.5, -1.8]]}, {"site": "O2", "mean": -1.77, "tensor": [[-2.49, 0.09, 0.29], [0.18, -1.49, -0.04], [0.1, 0.03, -1.34]]}, {"site": "O3", "mean": -1.63, "tensor": [[-1.65, 0.65, 0.09], [0.69, -2.11, -0.21], [0.15, -0.33, -1.14]]}, {"site": "O4", "mean": -1.88, "tensor": [[-1.85, -0.03, -1.15], [0.05, -1.1, 0.13], [-1.18, 0.05, -2.7]]}, {"site": "O5", "mean": -1.76, "tensor": [[-2.18, 0.03, 0.53], [-0.06, -1.49, 0.15], [0.48, 0.17, -1.6]]}, {"site": "O6", "mean": -1.73, "tensor": [[-1.44, -0.22, -0.07], [-0.39, -2.01, 0.49], [0, 0.52, -1.73]]}, {"site": "O7", "mean": -1.69, "tensor": [[-1.5, 0.41, 0.03], [0.32, -1.84, -0.46], [0.09, -0.41, -1.73]]}]}, "ground_state": {"method": "r²SCAN+U", "program": "dft", "energy_above_hull_meV_per_atom": 4, "magnetic_order": "antiferromagnetic"}, "notes_on_the_results": {"notes": ["The remaining notes are on the crystal's structure and ground state.", "The crystal's relaxation moved far from the starting structure."]}, "run_times": {"this_property": ["HSE06 single point (44 atoms, 6 k-points, spin-polarised): 20 min on 16 vCPUs (Intel Xeon).", "HSE06 DFPT permittivity and Born charges with their ground state (44 atoms, 6 k-points, further k-points of its own for the field's response, spin-polarised): 20 min on 32 vCPUs (Intel Xeon).", "Together these used 16 vCPU-hours."]}}